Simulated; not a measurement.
{"formula": "CsCdBr3", "space_group": "P6_3/mmc", "property": "point defect", "of": {"defect": "In on Cd's site"}, "method": {"name": "HSE06 supercell at one k-point, with the atoms held where r²SCAN+rVV10 left them after a search in PBEsol, and corrected for its size", "program": "VASP 6.6.1, with our DFT code for the band gap and the permittivities, and pydefect 0.10.1 for the correction"}, "notes": ["Charges from +1 to −1 were calculated, in a supercell of 50 atoms whose images lie 10.1 Å apart. There, at one mean-value k-point, away from Γ, VASP relaxed eleven defect structures with PBEsol, and then, with r²SCAN+rVV10, the best at each charge that the defect held. A relaxation stops, often at its first step in the second functional, once it is predicted to gain under 4 meV more in the first or 8 meV in the second, and that gain is counted. One that runs out of steps may have up to 50 meV left. The size correction (after Kumagai and Oba) uses a static permittivity of 6.8 to 10.9 by axis.", "Only the nearest neighbours are listed, so longer bonds may be left out.", "The remaining notes are on the crystal's structure and ground state.", "The gap of a halide in r²SCAN+rVV10 is typically 25 to 35% too narrow, by our tests."], "caution": "Some of these results are doubtful; see the notes after them.", "values": {"host_band_gap_eV": 4.12, "stable_charges": [1, -1], "transition_levels": [{"charges": "+1/-1", "above_valence_band_eV": 2.73, "below_conduction_band_eV": 1.39}]}, "structure": {"cell": {"a": 7.637, "c": 6.656}, "sites": [["Cs", "2c", "1/3", "2/3", 0.25], ["Cd", "2a", 0, 0, 0], ["Br", "6h", 0.8321, 0.6642, 0.25]], "relaxed_in": "r²SCAN+rVV10", "starting_structure": "a measured one from the Crystallography Open Database"}, "ground_state": {"method": "r²SCAN+rVV10", "program": "our DFT code", "energy_above_hull_meV_per_atom": 0, "magnetic_order": "none"}, "notes_on_the_results": {"notes": ["VASP then ran HSE06 on three of the defect's structures and on the perfect cell, with the atoms held. Those are the states that were stable in r²SCAN or might become so, and the hybrid hasn't tested any other charge. The valence-band top is the perfect cell's highest level, moved by r²SCAN's step from its k-point to the true top, and the gap of 4.1 eV is HSE06's by our DFT code.", "As the Fermi level rises through the gap, the defect's charge goes from +1 to −1. (+1/−1) lies 2.73 eV above the valence-band top and 1.39 eV below the conduction-band bottom. It takes more than one electron at once (negative U), and there the charge 0 lies 0.13 eV higher.", "Counting from the valence-band top, the study from r²SCAN+rVV10's energies, in the same gap, has (+1/−1) at 2.69 eV.", "At a charge of +1, it has 6 Br at 2.67 Å and 2 Cd at 3.40 Å, where Cd had 6 Br at 2.78 Å and 2 Cd at 3.33 Å. At a charge of −1, it has 6 Br at 3.13 Å and 2 Cd at 3.39 Å, where Cd had 6 Br at 2.78 Å and 2 Cd at 3.33 Å.", "HSE06 often makes so wide a gap too narrow, by a few tenths of an eV or, in the widest, by over 2 eV, so levels may lie further from one edge or both than is given, and one just inside the true gap may be missed.", "The remaining notes are on the crystal's structure and ground state.", "The crystal's relaxation began in space group P6_3mc with 10 atoms in the primitive cell, and ended within 0.03 Å of the higher symmetry of space group P6_3/mmc."], "on_the_method": {"known_error": "Twenty donors' levels were 0.13 eV from measured ones on average, but the eight deeper than 0.1 eV were 0.3 off and the worst 1.2."}}, "run_times": {"this_property": ["Our DFT code, r²SCAN single point, 2 runs (10 atoms): 8 s (36 k-points) and 14 s (150 k-points) on 4 vCPUs (AMD EPYC).", "Our DFT code, r²SCAN single point with band energies, 2 runs (10 atoms, 36 k-points): 10 s (bands at 8 k-points) and 17 s (bands at 40 k-points) on 4 vCPUs (AMD EPYC).", "Our DFT code, HSE06 single point with band energies (10 atoms, 3×3×3 k-mesh, bands at 1 k-point): 64 s on 16 vCPUs (Intel Xeon).", "Our DFT code, r²SCAN single point with band energies (10 atoms, 80 k-points, bands at 4 k-points): 14 s on 4 vCPUs (Intel Xeon 6975P-C).", "Our DFT code, r²SCAN DFPT Γ-point phonons, permittivity and Born charges with their ground state (10 atoms, 36 k-points, further k-points of its own for the field's response): 2.8 min on 4 vCPUs (Intel Xeon Platinum 8175M).", "pydefect, finite-size charge corrections, 12 runs: 2 to 4 s each on 4 vCPUs (AMD EPYC), summing to 33 s.", "Its runs, timed or not, include those on the perfect crystal, and the semilocal search for the defect's structures."]}}